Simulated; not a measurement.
{"formula": "CeIr2P2", "space_group": "P4/nmm", "property": "a calculation that gave no result", "of": {"calculation": "magnetocrystalline anisotropy", "settings": {"functional": "r2SCAN", "self-consistent": false}}, "method": {"name": "magnetocrystalline anisotropy, for the crystal as relaxed in r²SCAN", "program": "dft"}, "notes": ["The remaining notes are on the crystal's structure and ground state.", "r²SCAN leaves the 4f electron of trivalent Ce at the Fermi level, which can make an insulator a metal. A partly filled 4f shell has several states in r²SCAN, and a calculation can end in one that is up to 0.1 eV per atom above the lowest.", "r²SCAN can give a metal moments that are too large, or that the real one lacks, and can choose the wrong order."], "structure": {"origin_choice": 2, "cell": {"a": 4.164, "c": 9.533}, "sites": [["Ce", "2c", 0.25, 0.25, 0.258], ["Ir", "2a", 0.75, 0.25, 0], ["Ir", "2c", 0.25, 0.25, 0.6126], ["P", "2b", 0.75, 0.25, 0.5], ["P", "2c", 0.25, 0.25, 0.8601]], "relaxed_in": "r²SCAN", "starting_structure": "a calculated one from the Materials Project"}, "ground_state": {"method": "r²SCAN", "program": "dft", "energy_above_hull_meV_per_atom": 12, "magnetic_order": "antiferromagnetic"}, "notes_on_the_results": {"notes": ["The anisotropy is not settled, since the spins' response to spin–orbit coupling could not be solved."]}, "run_times": {"this_calculation": ["r²SCAN single point with force-theorem magnetic anisotropy, stopped by an error (20 atoms, 128 k-points, spin-polarised): 2.9 min on 16 vCPUs (AMD EPYC)."]}}